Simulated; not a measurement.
{"formula": "FeIr3", "space_group": "P4/mmm", "property": "relaxed structure and formation energy", "method": {"name": "r²SCAN", "program": "dft", "known_error": "On magnetic metals in our tests, it missed measured formation enthalpies by 0.08 eV per atom and volumes by 2% on average. Its competing phases and elements may have used any of our builds. Put on one zero, their energies agreed within 0.13 meV per atom in nine of ten, but about one magnetic run in fifty ended in another state."}, "notes": ["A learned potential took the relaxation's first steps, and DFT finished it. No distortion of lower symmetry was looked for, except any that an order of spins or orbitals brings, so the crystal may be unstable against one.", "The values with spin–orbit coupling rest on a further run, with no atom moved and the spins started along c. All the others leave it out.", "The hull is built from a list of measured and predicted phases of these elements, in the same method. Most of those were relaxed by a learned potential and then loosely by DFT, which in a few left the potential's cell as it was.", "In our tests the cohesive energies of 22 transition metals missed by 0.4 eV per atom on average, and a compound carries its elements' errors in proportion.", "The states at the Fermi level are averaged over about 0.1 eV.", "A label such as Ir1 counts that element's sites, in the structure's order.", "The formation energy is relative to ferromagnetic bcc Fe and fcc Ir.", "r²SCAN puts the magnetic metals Cr, Fe and Co too low in energy beside many of their compounds, so one that has been made can seem unstable, most of all where that element is among its competing phases. In our tests, the formation energies of CoSb, Co₂P, Zr₂Co, HfCo₂, FeGe, FeSi and Cr₃Si lay about 0.1 to 0.2 eV per atom above measured ones, but those of Pt's alloys with Cr or Fe (CrPt₃, FePt, FePt₃ and Fe₃Pt) lay about as far below.", "r²SCAN can give a metal moments that are too large, or that the real one lacks, and can choose the wrong order."], "caution": "Some of these results are doubtful; see the notes after them.", "values": {"formation_energy_eV_per_atom": -0.064, "energy_above_hull_meV_per_atom": 51, "cohesive_energy_eV_per_atom": 6.57, "band_gap_eV": 0.0, "states_at_fermi_level_per_eV_per_atom": 0.73, "unenhanced_sommerfeld_coefficient_mJ_per_K2_per_mol_of_atoms": 1.71, "density_g_per_cm3": 19.14, "volume_Å3_per_atom": 13.72, "magnetic_order": "antiferromagnetic", "kind_of_order_is_decided_in_this_method": true, "net_moment_μB_per_formula_unit": 0.0, "formation_energy_with_spin_orbit_eV_per_atom": -0.066, "band_gap_with_spin_orbit_eV": 0.0, "states_at_fermi_level_with_spin_orbit_per_eV_per_atom": 0.77, "dimensions_of_bonding": 3, "is_polar": false, "nearest_neighbours_Å": {"Fe–Ir": 2.63, "Ir–Ir": 2.72}, "neighbours": {"Fe": "8 Ir at 2.63 Å and 4 Fe at 2.72 Å [cuboctahedron]", "Ir1": "12 Ir at 2.72 Å [cuboctahedron]", "Ir2": "4 Fe at 2.63 Å and 8 Ir at 2.72 Å [cuboctahedron]"}, "lowest_mixture_of_other_formulas": [{"formula": "FeIr7", "space_group": "Fm-3m", "share_of_atoms": 0.667, "formation_energy_eV_per_atom": -0.071, "structure_is_from": "Alexandria"}, {"formula": "FeIr", "space_group": "Pm-3m", "share_of_atoms": 0.333, "formation_energy_eV_per_atom": -0.2, "structure_is_by_analogy": true}], "energy_above_that_mixture_meV_per_atom": 51}, "measured": ["Measured on Ir3Fe (chengdeite, Pm-3m): density 19.3 g/cm³ (X-ray density)."], "structure": {"cell": {"a": 2.722, "c": 7.407}, "sites": [["Fe", "1a", 0, 0, 0], ["Ir", "1b", 0, 0, 0.5], ["Ir", "2h", 0.5, 0.5, 0.2412]], "relaxed_in": "r²SCAN", "before_relaxation": {"source": "a calculated one from the Alexandria database", "space_group": "P4/mmm", "cell": {"a": 2.724, "c": 7.508}, "sites": [["Fe", "1a", 0, 0, 0], ["Ir", "1b", 0, 0, 0.5], ["Ir", "2h", 0.5, 0.5, 0.2422]]}}, "notes_on_the_results": {"notes": ["Another structure of this formula, one from the Materials Project in space group I4/mmm, lies 35 meV per atom below the crystal. That structure has a formation energy of −0.099 eV per atom and 13.8 Å³ per atom, and is listed with 4 atoms in its primitive cell. On its own mesh of k-points, that structure's gap is zero in r²SCAN.", "Another structure of this formula, one from the Materials Project in space group Pm-3m, lies 20 meV per atom below the crystal."]}, "run_times": {"relaxation_and_ground_state": ["The learned potential PET-OMat, first guess at the structure, which DFT may not use (4 atoms): 16 s on 4 vCPUs (Intel Xeon).", "r²SCAN single point, 15 runs: from 5 s (4 atoms, 588 k-points, light settings) to 36 s (16 atoms, 200 k-points, spin-polarised, light settings) on 4 vCPUs (Intel Xeon), summing to 3.4 min.", "r²SCAN single point, 3 runs (16 atoms, spin-polarised, light settings): from 14 s (320 k-points) to 23 s (150 k-points) on 16 vCPUs, summing to 55 s.", "r²SCAN relaxation (4 atoms, 726 k-points, spin-polarised, 6 steps): 17 s on 4 vCPUs (Intel Xeon).", "r²SCAN relaxation, 5 runs (spin-polarised): from 9 s (8 atoms, 384 k-points, 6 steps) to 33 s (16 atoms, 200 k-points, 5 steps) on 16 vCPUs (Intel Xeon), summing to 1.7 min.", "r²SCAN single point with band energies (8 atoms, 810 k-points, bands at 175 k-points, spin-polarised): 16 s on 16 vCPUs (Intel Xeon).", "r²SCAN single point with density of states (8 atoms, 216 k-points, 1,728-point k-mesh for the density of states, spin-polarised): 16 s on 16 vCPUs (Intel Xeon).", "r²SCAN+SOC single point with density of states (8 atoms, 216 k-points, 1,728-point k-mesh for the density of states): 39 s on 16 vCPUs (Intel Xeon).", "Together these used 77 vCPU-minutes."]}}